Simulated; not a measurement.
{"formula": "Hf2Fe3Ge", "space_group": "P6_3/mmc", "property": "magnetic ground state among collinear orders", "method": {"name": "r²SCAN", "program": "dft", "known_error": "On metals of V to Ni other than oxides and halides in our tests, it told rightly whether a magnet has a net moment or is an antiferromagnet in 82 of 96, made strong magnets' net moments 14% too large on average, and gave moments to 13 of 22 that have no magnetic order. Its competing phases and elements may have used any of our builds. Put on one zero, their energies agreed within 0.13 meV per atom in nine of ten, but about one magnetic run in fifty ended in another state."}, "notes": ["The moments are spins alone, and a site's is that within a sphere whose radius is about 0.4 of its atom's shortest bond.", "The values with spin–orbit coupling rest on a further run, with no atom moved and the spins started along c. All the others leave it out.", "The polarisation is averaged over about 0.1 eV.", "Moments that are too large can reverse the polarisation's sign, as they do in iron.", "r²SCAN puts the magnetic metals Cr, Fe and Co too low in energy beside many of their compounds, so one that has been made can seem unstable, most of all where that element is among its competing phases.", "In our tests r²SCAN made most magnetic metals' net moments too large, a few by over half. A weak moment can be several times too large, and even a large one may not be real."], "caution": "Some of these results are doubtful; see the notes after them.", "values": {"magnetic_order": "ferromagnetic", "kind_of_order_is_decided_in_this_method": true, "net_moment_μB_per_formula_unit": 4.57, "magnetisation_T": 0.61, "site_moments_μB": {"Hf": -0.5, "Fe": 2.18}, "spin_polarisation_at_fermi_level_percent": 25, "with_spin_orbit": {"sizes_of_spin_moments_μB": {"Hf": 0.49, "Fe": 2.19}, "net_spin_moment_μB_per_formula_unit": 4.61}, "without_it_on_the_same_k_points": {"sizes_of_spin_moments_μB": {"Hf": 0.49, "Fe": 2.19}, "net_spin_moment_μB_per_formula_unit": 4.59}, "list_of_orders": [{"order": "parallel spins", "energy_meV_per_magnetic_atom": 0}, {"order": "spins opposed in none of the Fe–Fe pairs at 2.41 Å, none at 2.56 Å and half at 4.35 Å", "energy_meV_per_magnetic_atom": 8.6}, {"order": "spins opposed in none of the Fe–Fe pairs at 2.41 Å, none at 2.56 Å and all at 4.35 Å", "energy_meV_per_magnetic_atom": 21}, {"order": "spins opposed in none of the Fe–Fe pairs at 2.41 Å, 2/3 at 2.56 Å and 2/3 at 4.35 Å", "energy_meV_per_magnetic_atom": 117}]}, "structure": {"cell": {"a": 4.972, "c": 8.184}, "sites": [["Hf", "4f", "1/3", "2/3", 0.0652], ["Fe", "6h", 0.8282, 0.6564, 0.25], ["Ge", "2a", 0, 0, 0]], "relaxed_in": "r²SCAN", "starting_structure": "a calculated one from the Open Quantum Materials Database"}, "ground_state": {"method": "r²SCAN", "program": "dft", "energy_above_hull_meV_per_atom": 11}, "notes_on_the_results": {"notes": ["By their coarse meshes of k-points, the list's energies can be several meV off.", "The opposed moments on Hf are too small to count in the order's name, and over 0.5 μB they would make it ferrimagnetic.", "This is the lowest state found from 16 collinear starts. The list's distances and energies, per Fe, are from rougher runs with fewer k-points, on the structure relaxed from parallel spins. With the two compared states relaxed and with the full k-points, the best other state lies 7.0 meV per Fe higher. The list leaves out further states, from +125 up."]}}